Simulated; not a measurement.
{"formula": "LaFeO3", "space_group": "Pnma", "property": "Bader charges", "method": {"name": "r²SCAN+U (U = 2.5 eV on Fe), with Bader's analysis of the density", "program": "our DFT code", "known_error": "In our tests on over 100 crystals, our DFT code's and VASP's mean charges of an element differed by 0.01 e in the median, and by about 0.3 e at most, in perchlorates, where our DFT code's match a calculation with all the electrons."}, "notes": ["A Bader charge is not an oxidation state: in a salt it's usually smaller, and in an alloy it also counts how the atoms share the space.", "Our own script averages the atoms' charges, and gives any maximum of the density on a bond between two like atoms of a non-metal or metalloid to those atoms.", "The remaining notes are on the crystal's structure and ground state.", "In our tests on oxides, the gap in r²SCAN with a U missed measured ones by 0.5 eV on average, and was about as often too wide as too narrow.", "r²SCAN+U can choose the wrong magnetic order, or give one to a crystal that really has none."], "values": {"mean_charges_e": {"La": 2.15, "Fe": 1.89, "O": -1.35}, "mean_basin_volumes_Å3": {"La": 17.5, "Fe": 7.3, "O": 12.1}}, "structure": {"cell": {"a": 5.588, "b": 7.868, "c": 5.558}, "sites": [["La", "4c", 0.0328, 0.25, 0.4928], ["Fe", "4a", 0, 0, 0], ["O", "4c", 0.4838, 0.25, 0.5768], ["O", "8d", 0.2157, 0.541, 0.7163]], "relaxed_in": "r²SCAN+U (U = 2.5 eV on Fe)", "starting_structure": "a measured one from the Crystallography Open Database"}, "ground_state": {"method": "r²SCAN+U", "program": "our DFT code", "energy_above_hull_meV_per_atom": 0, "magnetic_order": "antiferromagnetic"}, "run_times": {"this_property": ["Our DFT code, r²SCAN+U single point with Bader charges (20 atoms, 150 k-points, spin-polarised): 52 s on 16 vCPUs (Intel Xeon)."]}}